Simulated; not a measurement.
{"formula": "GaMo4S8", "space_group": "R3m", "property": "magnetic ground state among collinear orders", "method": {"name": "r²SCAN", "program": "dft", "known_error": "On insulators without a U in our tests, it told rightly whether a magnet has a net moment or is an antiferromagnet in 124 of 135, missed measured ordered moments by 0.4 μB on average, and gave an order to 9 of 22 that really have none. Its competing phases and elements may have used one too. Put on one zero, their energies agreed within 0.13 meV per atom in nine of ten, but about one magnetic run in fifty ended in another state."}, "notes": ["The moments are spins alone, and a site's is that within a sphere whose radius is about 0.4 of its atom's shortest bond.", "A label such as Mo1 counts that element's sites, in the structure's order."], "caution": "Some of these results are doubtful; see the notes after them.", "structure": {"cell": {"a": 6.962, "c": 16.763}, "sites": [["Ga", "3a", 0, 0, 0], ["Mo", "3a", 0, 0, 0.4031], ["Mo", "9b", 0.1959, 0.8041, 0.2012], ["S", "3a", 0, 0, 0.1365], ["S", "3a", 0, 0, 0.6323], ["S", "9b", 0.1793, 0.8207, 0.4583], ["S", "9b", 0.1803, 0.8197, 0.9572]], "relaxed_in": "r²SCAN", "starting_structure": "a calculated one from the Materials Project"}, "values": {"magnetic_order": "ferromagnetic", "kind_of_order_is_decided_in_this_method": false, "net_moment_μB_per_formula_unit": 1.0, "magnetisation_T": 0.05, "site_moments_μB": {"Mo1": 0.18, "Mo2": 0.17}, "list_of_orders": [{"order": "parallel spins", "energy_meV_per_magnetic_atom": 0}, {"order": "spins opposed in none of the Mo2–Mo2 pairs at 4.09 Å and all of the Mo1–Mo2 pairs at 4.13 Å", "energy_meV_per_magnetic_atom": 0.8}, {"order": "spins opposed in 2/3 of the Mo2–Mo2 pairs at 4.09 Å and 1/3 of the Mo1–Mo2 pairs at 4.13 Å", "energy_meV_per_magnetic_atom": 0.8}]}, "measured": ["The measured magnetic order is ferromagnetic, with a cycloidal phase, at low temperature (quoted by Malta et al., Magnetochemistry, 2023).", "A real order can be non-collinear, or repeat over a longer distance than any of the few arrangements that are calculated."], "ground_state": {"method": "r²SCAN", "program": "dft", "energy_above_hull_meV_per_atom": 0}, "notes_on_the_results": {"notes": ["By their coarse meshes of k-points, the list's energies can be several meV off.", "The magnetic order is undecided, since the lowest states are too close to rank with confidence. One of them has opposed spins and no net moment, and the values are for another.", "This is the lowest state found from ten collinear starts. The list's distances and energies, per Mo, are from rougher runs with fewer k-points, on the structure relaxed from parallel spins. With the full k-points, and relaxed only where that promised a gain, the best other state lies 0.8 meV per Mo higher. The gap depends on the order: in r²SCAN and on the same k-points, another state, with opposed spins and no net moment, has a gap that is 0.11 eV wider. The list leaves out further states, from +1.0 up.", "In r²SCAN, a gap as narrow as this crystal's is often half the real one, or less."]}}